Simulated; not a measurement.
{"formula": "Mg2SnS4", "space_group": "P4_122", "property": "orbital make-up of the electronic states", "method": {"name": "r²SCAN, with Löwdin's projections of the states", "program": "our DFT code", "known_error": "In our tests on 61 crystals, our DFT code and VASP agreed within 0.05 eV on a centre and 1 point on a share nine times in ten, but another choice of orbitals often changes a share by 10 to 60% of itself, and typically moves a centre by 0.1 eV, or by 0.3 for an early metal's d and 0.7 for a metal's p."}, "notes": ["Our DFT code projects the states on free atoms' orbitals, made orthogonal by Löwdin's method, and our own script averages over energy, so counts and shares are approximate.", "A shell's centre is the mean energy of the middle 80% of its filled states, over all its element's atoms, and its marks are the means around their 10% and 90% points. Its count includes its share of the bonds, so a formally empty shell has one too.", "Energies are from the valence-band top, and states are counted down to −17 eV. A shell may have gaps between its marks, so its centre is a mean and needn't be a level. Weight in a distant band can pull a mark far out, and the centre too.", "The shares of the highest filled and the lowest empty state are means over any states that are degenerate with them. Those within 0.3 eV can differ, since a flatter band nearby can outweigh that state.", "The rest of the states lies in shells that aren't named, such as most elements' outer s, or in no orbital, as between the atoms. Most metals' empty p shells aren't projected on, so their neighbours' counts and shares take in part of that weight.", "These states are calculated without spin–orbit coupling, which would split Sn 5p.", "The remaining notes are on the crystal's structure and ground state.", "The gap in r²SCAN is typically 20 to 30% too narrow, by our tests."], "structure": {"cell": {"a": 7.545, "c": 10.619}, "sites": [["Mg", "4a", 0, 0.2401, 0], ["Mg", "4c", 0.2529, 0.2529, 0.375], ["Sn", "4b", 0.5, 0.236, 0], ["S", "8d", 0.0136, 0.252, 0.7554], ["S", "8d", 0.253, 0.4789, 0.9913]], "relaxed_in": "r²SCAN", "starting_structure": "a calculated one from the Alexandria database"}, "values": {"filled_shells": {"Sn 5s": {"electrons_per_atom": 1.2, "centre_eV": -7.64, "lower_mark_eV": -13.1, "upper_mark_eV": -5.5}, "Sn 5p": {"electrons_per_atom": 2.0, "centre_eV": null, "lower_mark_eV": null, "upper_mark_eV": -1.9}, "S 3p": {"electrons_per_atom": 5.0, "centre_eV": -1.75, "lower_mark_eV": -4.1, "upper_mark_eV": -0.3}}, "shares_within_0.3_eV_of_the_valence_band_top_percent": {"S 3p": 98, "the rest": 2}, "shares_within_0.3_eV_of_the_conduction_band_bottom_percent": {"S 3p": 49, "Sn 5s": 35, "Sn 5p": 1, "the rest": 15}, "shares_of_the_highest_filled_state_percent": {"S 3p": 98, "the rest": 2}, "shares_of_the_lowest_empty_state_percent": {"S 3p": 48, "Sn 5s": 35, "Sn 5p": 1, "the rest": 16}}, "ground_state": {"method": "r²SCAN", "program": "our DFT code", "energy_above_hull_meV_per_atom": 12, "magnetic_order": "none"}, "notes_on_the_results": {"notes": ["Part of Sn 5p lies far down, among the s bands, which pull its lower mark down to −12.2 eV, and can pull its centre too, which comes out at −5.79 eV, so neither is given as a value."]}, "run_times": {"this_property": ["Our DFT code, r²SCAN single point with density of states (28 atoms, 48 k-points, 384-point k-mesh for the density of states): 87 s on 16 vCPUs (AMD EPYC)."]}}